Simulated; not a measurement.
{"formula": "C7H15ClN2O4", "space_group": "P1", "property": "band gap", "method": {"name": "HSE06, without phonons or spin–orbit coupling, but for the values that name the coupling", "program": "dft", "known_error": "In our tests on crystals of molecules or rare-gas atoms, HSE06's gap was 2 to 4.6 eV narrower than our G₀W₀'s and 3.8 narrower than one measured band gap, though 0.3 above one edge of absorption."}, "notes": ["Coordinates of k are in the reciprocal axes of the conventional cell."], "caution": "The crystal's structure or ground state is in some doubt; see the notes after the results.", "values": {"band_gap_eV": 6.35, "gap_type": "indirect", "valence_top_at": "zone-boundary point k = (0.5, 0, 0)", "conduction_bottom_at": "Γ", "least_direct_gap_eV": 6.44, "least_direct_gap_at": "Γ", "band_gap_with_spin_orbit_eV": 6.35}, "structure": {"cell": {"a": 6.666, "b": 8.561, "c": 8.5, "alpha": 78.76, "beta": 84.92, "gamma": 81.86}, "sites": [["C", "1a", 0, 0, 0], ["C", "1a", 0.0147, 0.1749, 0.1984], ["C", "1a", 0.0719, 0.687, 0.7652], ["C", "1a", 0.0692, 0.0207, 0.3166], ["C", "1a", 0.195, 0.6404, 0.6171], ["C", "1a", 0.271, 0.3714, 0.8063], ["C", "1a", 0.3514, 0.492, 0.6665], ["C", "1a", 0.6133, 0.0554, 0.1954], ["C", "1a", 0.704, 0.1779, 0.0612], ["C", "1a", 0.7651, 0.9061, 0.245], ["C", "1a", 0.8973, 0.5229, 0.5536], ["C", "1a", 0.8965, 0.8588, 0.1014], ["C", "1a", 0.9566, 0.3675, 0.6688], ["C", "1a", 0.968, 0.5483, 0.8683], ["H", "1a", 0.0687, 0.2852, 0.6136], ["H", "1a", 0.13, 0.0468, 0.4223], ["H", "1a", 0.155, 0.2296, 0.1658], ["H", "1a", 0.1773, 0.7254, 0.8367], ["H", "1a", 0.1649, 0.977, 0.0042], ["H", "1a", 0.147, 0.5764, 0.4055], ["H", "1a", 0.1859, 0.9407, 0.2636], ["H", "1a", 0.2797, 0.7392, 0.5612], ["H", "1a", 0.3152, 0.3917, 0.9205], ["H", "1a", 0.3226, 0.2476, 0.7949], ["H", "1a", 0.4017, 0.4358, 0.5624], ["H", "1a", 0.4833, 0.5335, 0.705], ["H", "1a", 0.4842, 0.0151, 0.1515], ["H", "1a", 0.5571, 0.1093, 0.3001], ["H", "1a", 0.6522, 0.3002, 0.0782], ["H", "1a", 0.6577, 0.1642, 0.9452], ["H", "1a", 0.6824, 0.807, 0.3027], ["H", "1a", 0.7753, 0.5959, 0.6104], ["H", "1a", 0.8034, 0.5678, 0.8635], ["H", "1a", 0.7945, 0.8182, 0.0285], ["H", "1a", 0.8217, 0.3073, 0.7072], ["H", "1a", 0.834, 0.494, 0.4503], ["H", "1a", 0.8057, 0.9794, 0.4579], ["H", "1a", 0.9077, 0.2604, 0.254], ["H", "1a", 0.9571, 0.7893, 0.7291], ["H", "1a", 0.9587, 0.807, 0.4274], ["H", "1a", 0.9667, 0.0147, 0.8739], ["H", "1a", 1.0016, 0.5319, 0.9943], ["H", "1a", 0.9976, 0.2956, 0.9143], ["H", "1a", 1.0101, 0.757, 0.1418], ["O", "1a", 0.3215, 0.4537, 0.2333], ["O", "1a", 0.3117, 0.0416, 0.635], ["O", "1a", 0.3843, 0.7207, 0.223], ["O", "1a", 0.4701, 0.5971, -0.0049], ["O", "1a", 0.5119, 0.9588, 0.8596], ["O", "1a", 0.5819, 0.8296, 0.634], ["O", "1a", 0.6601, 0.5133, 0.2258], ["O", "1a", 0.6541, 0.0953, 0.6146], ["N", "1a", 0.0447, 0.3916, 0.8179], ["N", "1a", 0.0601, 0.6214, 0.4949], ["N", "1a", 0.8961, 0.9281, 0.3727], ["N", "1a", 0.9275, 0.1549, 0.0504], ["Cl", "1a", 0.4597, 0.5716, 0.1686], ["Cl", "1a", 0.5135, 0.9804, 0.6872]], "relaxed_in": "r²SCAN+rVV10", "starting_structure": "a measured one from the Crystallography Open Database"}, "ground_state": {"method": "r²SCAN+rVV10", "program": "dft", "energy_above_hull_meV_per_atom": 457, "band_gap_eV": 5.22, "magnetic_order": "none"}, "notes_on_the_results": {"notes": ["Spin–orbit coupling doesn't change the gap in r²SCAN on this structure, and so is taken not to change HSE06's.", "The remaining notes are on the crystal's structure and ground state.", "The crystal's relaxation moved far from the starting structure.", "Its volume ends 6% smaller than in the measured structure from which it began. The calculation leaves out thermal and zero-point expansion."]}, "run_times": {"this_property": ["HSE06 single point with band energies (58 atoms, 12 k-points, bands at 6 k-points): 28 s on 16 vCPUs (AMD EPYC).", "r²SCAN single point, 2 runs (58 atoms): 9 s (24 k-points) and 29 s (90 k-points) on 16 vCPUs (AMD EPYC).", "r²SCAN single point with band energies, 3 runs (58 atoms, 24 k-points): from 15 s (bands at 15 k-points) to 37 s (bands at 85 k-points) on 16 vCPUs (AMD EPYC), summing to 68 s.", "r²SCAN+SOC single point with band energies (58 atoms, 24 k-points, with a search for the band edges over many further k-points): 1.9 min on 16 vCPUs (AMD EPYC).", "Together these used 66 vCPU-minutes.", "Of these, the runs added for a study of the band edges with spin–orbit coupling (methods run: r²SCAN, r²SCAN+SOC) used 59 vCPU-minutes.", "A calculation may also rest on runs that weren't added for it."]}}